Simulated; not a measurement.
{"formula": "Hf2Zr4Sn3C3", "space_group": "C2/c", "property": "Bader charges", "method": {"name": "r²SCAN, with Bader's analysis of the density", "program": "our DFT code", "known_error": "In our tests on over 100 crystals, our DFT code's and VASP's mean charges of an element differed by 0.01 e in the median, and by about 0.3 e at most, in perchlorates, where our DFT code's match a calculation with all the electrons."}, "notes": ["A Bader charge is not an oxidation state: in a salt it's usually smaller, and in an alloy it also counts how the atoms share the space.", "Our own script averages the atoms' charges, and gives any maximum of the density on a bond between two like atoms of a non-metal or metalloid to those atoms.", "Electrons between the atoms, as in an electride, count as an atom's unless the density has a maximum there.", "The values leave out spin–orbit coupling."], "structure": {"cell": {"a": 10.085, "b": 5.823, "c": 14.954, "beta": 102.99}, "sites": [["Hf", "8f", 0.0562, 0.0839, 0.9168], ["Zr", "8f", 0.112, 0.4178, 0.086], ["Zr", "8f", 0.2207, 0.416, 0.414], ["Sn", "4e", 0, 0.5911, 0.25], ["Sn", "8f", 0.1629, 0.0795, 0.2497], ["C", "4c", 0.25, 0.25, 0], ["C", "8f", 0.0821, 0.2465, 0.5]], "relaxed_in": "r²SCAN", "starting_structure": "a calculated one from the Open Quantum Materials Database"}, "values": {"mean_charges_e": {"Hf": 1.64, "Zr": 1.61, "Sn": -1.0, "C": -2.24}, "mean_basin_volumes_Å3": {"Hf": 14.0, "Zr": 14.1, "Sn": 28.4, "C": 14.8}}, "ground_state": {"method": "r²SCAN", "program": "our DFT code", "energy_above_hull_meV_per_atom": 5, "magnetic_order": "none"}, "run_times": {"this_property": ["Our DFT code, r²SCAN single point with Bader charges (24 atoms, 225 k-points): 83 s on 16 vCPUs (Intel Xeon)."]}}